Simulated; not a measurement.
{"formula": "Y2Rh4IrB4", "space_group": "Fmmm", "property": "optical response and colour of a metal", "method": {"name": "r²SCAN", "program": "dft", "known_error": "In our tests on 21 metals, its reflectance near 633 nm missed the measured one by 4 percentage points in the median, but by 19 to 28 in copper, TiN and AuAl₂, and in an earlier test by 38 in VN."}, "notes": ["The spectrum is that of independent particles, without local fields or spin–orbit coupling. The free electrons' damping isn't calculated, but taken as 0.1 eV. The transitions between bands are smeared by 0.1 eV, and their lifetimes, which would smooth peaks and dips, are left out.", "A reflectance is a flat surface's at normal incidence, and the colour is that of its mirror reflection in daylight. They and ε are means over polarisations. The film is free-standing and has that mean ε, and the sunlight is AM1.5G. The sphere is far smaller than the wavelength, and a value for a range is a mean over photon energy.", "The lowest plasmon is taken as the first energy at which ε₁ rises through zero with an ε₂ under 2, or under 5 if that zero is sharp. The strongest peak of energy loss can lie far higher. Over 8 eV ε₁ often grazes zero, so the plasmon can be many eV wide, and another zero could have counted. Its energy hasn't been tested against measurement."], "values": {"unscreened_plasma_energy_of_free_electrons_eV": 3.13, "least_unscreened_plasma_energy_over_polarisations_eV": 2.75, "polarisation_of_plasmon_and_onset": "along b", "lowest_plasmon_eV": 13.86, "interband_onset_eV": null, "reflectance_percent": {"450 nm": 46, "550 nm": 52, "633 nm": 53, "650 nm": 53}, "permittivity_at_633_nm": {"ε1": 2.4, "ε2": 21}, "interband_ε2": {"0.5 eV": 26, "0.75 eV": 23, "1 eV": 24, "1.25 eV": 35, "1.5 eV": 29, "2 eV": 21, "3 eV": 11, "5 eV": 8.4}, "colour_CIELAB": {"L*": 77, "a*": -1, "b*": 6, "C*": 6}, "sunlight_absorbed_by_an_opaque_piece_percent": 47, "daylight_through_a_10_nm_film_percent": 24, "width_of_hyperbolic_range_eV": 0.0, "absorption_of_a_small_sphere_in_water_um2_per_um3": {"400 to 700 nm": 16, "700 to 1350 nm": 4.3}, "mean_interband_ε2_from_800_to_2500_nm": 28}, "structure": {"cell": {"a": 5.423, "b": 9.708, "c": 11.313}, "sites": [["Y", "8i", 0, 0, 0.3583], ["Rh", "8e", 0.25, 0.25, 0], ["Rh", "8f", 0.25, 0.25, 0.25], ["Ir", "4a", 0, 0, 0], ["B", "16m", 0, 0.1556, 0.1333]], "relaxed_in": "r²SCAN", "starting_structure": "a calculated one from the Open Quantum Materials Database"}, "ground_state": {"method": "r²SCAN", "program": "dft", "energy_above_hull_meV_per_atom": 0, "magnetic_order": "none"}, "notes_on_the_results": {"notes": ["The free electrons' plasma energy is 3.13 eV (2.7 along a, 3.7 along b and 2.8 along c). The plasmon is given for light polarised along b, where the crystal conducts best. That polarisation's ε₁ first rises through zero at 0.84 eV, but with an ε₂ of 14 that is too damped to count as a plasmon. The lowest zero that is sharp, or has little loss, is the plasmon at 13.86 eV.", "Up to 8 eV, the mean ε₂ of the transitions between bands has a local peak of 36 at 1.3 eV. For light polarised along b, the ε₂ of the transitions between bands is already over 1 at 0.3 eV, the lowest energy that is looked at, so no onset is given. A clear window, in which it stays under 1 just above the plasmon, is looked for only where the plasmon lies under 5 eV.", "At 633 nm, by axis, ε is 7.0 + 19i along a, 1.9 + 22i along b and −1.7 + 24i along c. Depending on the polarisation, it reflects 48% along a, 54% along b and 58% along c, a contrast of 10 points.", "The absorption of a small sphere of it in water has no strong, clear peak between 0.5 and 5 eV, but rises to 46 μm² per μm³ by 5 eV. The sphere's plasmon needs ε₁ near −3.5 and a small ε₂.", "From 1.46 eV to 3.37 eV, ε₁ is negative for one polarisation and positive for another, and that is the widest of several such stretches. But to count as hyperbolic it has to be larger in size than ε₂ in both, and no such range is 0.05 eV wide. Within that stretch it comes nearest at 3.04 eV, where ε is 2.7 + 11i along a, 2.4 + 9.6i along b and −2.2 + 12i along c."]}, "run_times": {"this_property": ["r²SCAN single point with independent-particle optics (11 atoms, 8×8×8 k-mesh, 144 bands, k·p interpolation between the k-points): 2.5 min on 4 vCPUs (AMD EPYC)."]}}